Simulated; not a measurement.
{"material": "amorphous SiO₂/largely crystalline HfO₂ with an oxide layer of 75% Nb and 25% La", "family": "dipole layers between amorphous silica and largely crystalline hafnia", "design": {"dopant": "Nb", "codopant": "La", "share": 25}, "added_cations_1e14_per_cm2": {"La": 1.81, "Nb": 5.44}, "method": "Learned potentials made this structure. NEP89 quenched the two films, and PET-MAD relaxed them, and then, with every mass set to 25 u, melted the middle of the stack at 5000 K, held it at 3200 K for 4.5 ps, cooled it to 1400 K in 9 ps and then to 100 K, and relaxed it. r²SCAN at 500 eV (PAW, Γ point, dipole correction) then relaxed it for up to 12 steps, towards 0.12 eV/Å. Atoms tagged 0 stayed where the potentials put them, and those tagged 2 moved as one body. The undoped stacks' and crystalline oxides' values were calculated beforehand in the DFT code, with the same PAW files. A threshold shift is the vacuum step of a blank, which is the same stack with a layer of HfO₂, less this stack's.", "check_against_measurements": "This method missed its check: for six elements, differences between mean shifts were 0.32 V off, where 0.25 was allowed and predicting no change gives 0.44. That supports a large change's direction, and not its size. The other quantities are unchecked. No measured shift was compared for Nb.", "limits": "There is no silicon channel, gate metal or fixed charge, and the layer was put at the interface by hand. The potentials have no explicit long-range electrostatics. PET-MAD's energies favour large dipoles more than r²SCAN's do, so it probably exaggerates differences between layers. The slab's free faces can set its gap. The melt's height is fixed by an assumed volume for each oxide, which the added thickness mostly repeats.", "note": "This is one small glass. Its step scatters from glass to glass by 0.6 to 1.2 V, depending on the layer, so only the mean of many is a prediction. A state's shares are as the DFT code divides it among the atoms, and another division would give other shares.", "zero_of_the_shifts": "The blank only adds HfO₂ to HfO₂, which should shift nothing, yet its vacuum step lies 0.26 ± 0.05 V from that of the stack with no layer, for an unknown cause. So the zero of these shifts is unsure by about that much, and those from the blank were mostly more negative than the measured ones. This layer's mean shift is negative from the blank and positive from the stack with no layer, so the calculation doesn't show which way it moves a threshold.", "threshold_shift_of_all_cells_V": {"mean": -0.256, "standard_error": 0.071, "cells": 127, "mean_from_the_stack_with_no_layer": 0.009}, "r2SCAN": {"vacuum_step_hafnia_less_silica_eV": -1.468, "slab_gap_eV": 3.194, "highest_filled_state_shares": {"Si": 0.0, "O": 0.95, "Hf": 0.04, "La": 0.0, "Nb": 0.01}, "lowest_empty_state_shares": {"Si": 0.0, "O": 0.3, "Hf": 0.05, "La": 0.0, "Nb": 0.64}, "threshold_shift_V": 0.201, "largest_force_left_eV_per_angstrom": 0.488, "dopants": {"La": {"effective_coordination_number": 4.0, "oxygen_bond_angstrom": 2.353, "share_of_its_oxygens_on_Si": 0.22, "share_of_its_oxygens_on_Hf": 0.56}, "Nb": {"effective_coordination_number": 5.26, "oxygen_bond_angstrom": 1.969, "share_of_its_oxygens_on_Si": 0.21, "share_of_its_oxygens_on_Hf": 0.64}}, "Si_O_Si_bridges": 44, "oxygens_on_one_Si": 8, "O_O_bonds": 0}, "structure_from_the_learned_potentials": {"cell_angstrom": [10.5, 10.5, 30.0], "elements": "Si O Si O O O O O O Si O O Si O O O Si O O O Si O O O Si O O O O O Si O Si Si Si Si Si Si O O O O O Si Si O O O Si O O Si O Si Si O O Si O Si O O O O Si O O O O O Si O O O O Hf O O O O Hf O O Hf O Hf Hf O O O O O Hf O Hf O Hf O Hf Hf Hf O Hf O Hf O Hf O Hf O O Hf O O Hf O Hf O O O O O O Hf Hf Hf Hf O O O O Hf O O O O O O O O O Hf O O O O O La La O Nb O O O O O O O Nb O O O O O O Nb Nb Nb Nb O", "tags": "11010110011110111000000011111010111100011100100100101001100110111001000112222112122212121111211211121212221122211211221112111221122222221111221211111111111111111111111111", "positions_angstrom": [[0.23, 5.572, 12.864], [0.671, 3.462, 17.187], [9.562, 9.841, 6.68], [0.489, 6.977, 12.029], [8.583, 8.67, 6.072], [9.258, 5.137, 12.385], [1.781, 1.676, 12.037], [3.155, 3.699, 8.235], [9.185, 4.072, 5.975], [3.995, 6.728, 10.923], [2.841, 10.314, 10.415], [0.737, 9.63, 11.813], [7.912, 7.895, 9.907], [2.905, 9.26, 7.967], [4.164, 8.036, 9.967], [7.054, 4.179, 11.691], [2.873, 8.946, 9.531], [1.441, 1.63, 7.67], [7.373, 2.01, 6.154], [2.531, 6.176, 7.685], [7.741, 3.559, 6.606], [5.068, 5.57, 7.964], [2.299, 7.861, 5.744], [6.284, 1.317, 8.426], [2.054, 0.101, 11.816], [1.176, 3.003, 9.944], [9.472, 8.359, 10.172], [5.276, 5.822, 11.253], [5.555, 9.771, 12.872], [8.574, 0.166, 7.696], [7.112, 9.47, 12.431], [7.752, 3.458, 8.261], [6.969, 7.327, 14.326], [6.795, 2.6, 9.285], [5.486, 4.183, 11.297], [8.328, 1.728, 11.942], [7.122, 0.737, 7.169], [2.515, 6.272, 6.067], [0.587, 4.054, 7.69], [5.407, 7.729, 14.558], [5.522, 3.462, 9.824], [3.18, 5.614, 10.058], [2.121, 0.061, 5.766], [1.067, 1.28, 6.101], [7.816, 5.57, 11.893], [4.037, 5.784, 5.59], [10.129, 0.573, 5.767], [1.554, 8.08, 9.904], [3.575, 5.255, 8.519], [0.416, 9.106, 7.191], [4.539, 3.425, 12.313], [7.108, 8.424, 6.77], [7.644, 2.249, 13.328], [5.492, 5.781, 6.404], [1.964, 9.177, 6.641], [8.202, 0.13, 12.191], [6.998, 8.718, 10.979], [1.657, 3.068, 8.407], [7.347, 8.009, 8.33], [0.82, 2.886, 11.51], [7.875, 6.369, 10.472], [6.373, 9.893, 6.611], [3.469, 7.368, 12.36], [1.109, 4.285, 12.288], [0.374, 8.231, 11.006], [0.985, 2.749, 5.392], [1.237, 5.369, 5.519], [7.606, 1.976, 10.525], [6.233, 7.219, 6.138], [6.572, 4.59, 6.078], [0.334, 4.105, 6.09], [7.08, 6.262, 13.151], [7.499, 1.831, 17.275], [2.347, 8.236, 22.787], [0.584, 3.302, 24.602], [4.096, 7.122, 23.074], [5.842, 5.716, 22.588], [2.536, 1.542, 19.093], [4.188, 1.647, 20.981], [7.6, 0.496, 24.539], [5.829, 0.117, 20.485], [4.092, 3.306, 24.601], [0.591, 0.493, 24.545], [4.09, 1.871, 23.076], [0.571, 6.851, 20.954], [0.596, 7.119, 23.081], [9.371, 5.308, 20.49], [7.588, 3.305, 24.598], [0.335, 8.752, 17.02], [6.304, 3.647, 15.254], [7.413, 6.652, 15.755], [7.48, 6.897, 20.933], [9.338, 4.455, 24.175], [4.131, 4.223, 20.872], [5.742, 5.585, 20.474], [2.334, 0.459, 22.59], [9.414, 0.214, 20.485], [2.587, 3.985, 18.977], [7.451, 3.018, 19.036], [2.338, 4.454, 24.176], [2.438, 0.027, 20.48], [5.84, 2.987, 22.78], [0.577, 8.022, 19.22], [4.089, 5.746, 24.542], [0.586, 1.869, 23.073], [4.102, 8.554, 24.602], [7.614, 8.115, 19.339], [0.706, 4.333, 20.624], [5.841, 4.456, 24.17], [7.596, 8.555, 24.6], [5.847, 8.239, 22.779], [2.495, 9.67, 16.858], [1.75, 6.511, 18.72], [9.339, 5.715, 22.595], [2.355, 5.602, 20.393], [9.946, 1.054, 18.558], [9.349, 9.707, 24.171], [9.35, 8.237, 22.787], [2.246, 2.554, 14.711], [2.953, 8.656, 15.14], [9.287, 9.218, 18.989], [0.601, 8.552, 24.608], [1.242, 0.624, 16.572], [0.58, 2.298, 15.622], [0.777, 2.835, 19.188], [7.591, 1.871, 23.069], [5.849, 9.704, 24.171], [7.596, 9.547, 20.813], [9.376, 3.649, 19.19], [5.844, 0.462, 22.588], [7.587, 5.748, 24.547], [7.596, 7.122, 23.075], [4.093, 0.496, 24.544], [2.337, 2.983, 22.79], [9.345, 0.462, 22.584], [2.332, 5.711, 22.592], [5.582, 4.062, 18.853], [0.507, 1.607, 20.896], [4.081, 6.741, 20.879], [5.581, 1.498, 18.854], [0.59, 5.744, 24.552], [2.348, 9.704, 24.176], [7.696, 1.61, 20.62], [9.338, 2.989, 22.782], [0.301, 5.754, 14.457], [2.252, 9.243, 18.779], [7.85, 9.697, 16.857], [4.264, 2.113, 14.049], [9.873, 5.403, 16.526], [6.244, 0.898, 15.33], [9.662, 10.276, 17.084], [3.061, 10.311, 13.069], [6.228, 6.65, 18.635], [7.73, 8.626, 13.715], [9.831, 2.311, 11.823], [4.164, 9.627, 20.698], [4.313, 0.016, 16.845], [4.605, 5.26, 16.535], [4.055, 2.899, 19.506], [0.634, 9.527, 20.698], [7.728, 4.441, 17.426], [9.46, 0.878, 15.547], [7.474, 4.414, 20.586], [9.311, 3.429, 15.268], [9.293, 6.659, 18.92], [4.035, 8.66, 13.631], [6.192, 0.329, 17.183], [7.633, 2.455, 15.218], [6.238, 5.568, 16.995], [6.181, 9.494, 18.709]]}, "structure_after_r2SCAN": {"cell_angstrom": [10.5, 10.5, 30.0], "elements": "Si O Si O O O O O O Si O O Si O O O Si O O O Si O O O Si O O O O O Si O Si Si Si Si Si Si O O O O O Si Si O O O Si O O Si O Si Si O O Si O Si O O O O Si O O O O O Si O O O O Hf O O O O Hf O O Hf O Hf Hf O O O O O Hf O Hf O Hf O Hf Hf Hf O Hf O Hf O Hf O Hf O O Hf O O Hf O Hf O O O O O O Hf Hf Hf Hf O O O O Hf O O O O O O O O O Hf O O O O O La La O Nb O O O O O O O Nb O O O O O O Nb Nb Nb Nb O", "tags": "11010110011110111000000011111010111100011100100100101001100110111001000112222112122212121111211211121212221122211211221112111221122222221111221211111111111111111111111111", "positions_angstrom": [[0.409, 5.524, 12.651], [1.077, 3.334, 16.794], [9.562, 9.841, 6.68], [0.59, 6.922, 11.826], [8.583, 8.67, 6.072], [9.529, 4.977, 12.027], [1.801, 1.584, 12.117], [3.155, 3.699, 8.235], [9.185, 4.072, 5.975], [4.123, 6.739, 10.839], [2.928, 10.305, 10.432], [0.82, 9.571, 11.811], [8.01, 7.936, 9.849], [2.905, 9.26, 7.967], [4.261, 8.043, 9.877], [7.234, 4.192, 11.402], [2.956, 8.959, 9.517], [1.441, 1.63, 7.67], [7.373, 2.01, 6.154], [2.531, 6.176, 7.685], [7.741, 3.559, 6.606], [5.068, 5.57, 7.964], [2.299, 7.861, 5.744], [6.284, 1.317, 8.426], [2.141, 0.027, 11.846], [1.267, 2.94, 9.948], [9.557, 8.448, 10.089], [5.438, 5.884, 11.146], [5.714, 9.814, 12.878], [8.574, 0.166, 7.696], [7.262, 9.482, 12.411], [7.752, 3.458, 8.261], [7.242, 7.212, 14.133], [6.81, 2.587, 9.284], [5.631, 4.246, 11.201], [8.393, 1.782, 11.927], [7.122, 0.737, 7.169], [2.515, 6.272, 6.067], [0.587, 4.054, 7.69], [5.655, 7.54, 14.228], [5.524, 3.452, 9.774], [3.246, 5.615, 10.064], [2.121, 0.061, 5.766], [1.067, 1.28, 6.101], [8.087, 5.509, 11.648], [4.037, 5.784, 5.59], [10.129, 0.573, 5.767], [1.638, 8.094, 9.836], [3.575, 5.255, 8.519], [0.416, 9.106, 7.191], [4.791, 3.508, 12.306], [7.108, 8.424, 6.77], [7.763, 2.433, 13.28], [5.492, 5.781, 6.404], [1.964, 9.177, 6.641], [8.29, 0.191, 12.229], [7.116, 8.72, 10.966], [1.657, 3.068, 8.407], [7.347, 8.009, 8.33], [0.916, 2.814, 11.5], [8.071, 6.386, 10.298], [6.373, 9.893, 6.611], [3.554, 7.351, 12.253], [1.316, 4.179, 12.292], [0.451, 8.239, 10.913], [0.985, 2.749, 5.392], [1.237, 5.369, 5.519], [7.606, 1.916, 10.52], [6.233, 7.219, 6.138], [6.572, 4.59, 6.078], [0.334, 4.105, 6.09], [7.483, 6.156, 12.981], [8.023, 1.596, 17.084], [2.818, 8.21, 22.359], [1.055, 3.276, 24.174], [4.566, 7.096, 22.646], [6.312, 5.689, 22.16], [3.003, 1.453, 18.623], [4.631, 1.614, 20.549], [8.071, 0.469, 24.111], [6.237, 0.009, 20.077], [4.562, 3.28, 24.173], [1.061, 0.467, 24.117], [4.56, 1.845, 22.648], [1.02, 6.798, 20.534], [1.066, 7.093, 22.653], [9.861, 5.298, 20.092], [8.058, 3.279, 24.17], [0.769, 8.738, 16.68], [6.447, 3.553, 15.292], [7.673, 6.516, 15.542], [7.976, 6.863, 20.501], [9.809, 4.429, 23.748], [4.654, 4.157, 20.37], [6.239, 5.541, 20.037], [2.805, 0.432, 22.163], [9.851, 0.129, 20.087], [3.058, 3.905, 18.543], [8.02, 2.962, 18.678], [2.808, 4.428, 23.748], [2.855, -0.008, 20.09], [6.31, 2.96, 22.353], [1.032, 7.979, 18.813], [4.559, 5.72, 24.114], [1.056, 1.842, 22.646], [4.573, 8.528, 24.174], [8.04, 8.036, 18.851], [1.198, 4.289, 20.216], [6.312, 4.43, 23.742], [8.066, 8.529, 24.172], [6.317, 8.212, 22.351], [2.894, 9.665, 16.543], [2.195, 6.45, 18.306], [9.81, 5.689, 22.167], [2.841, 5.539, 19.951], [10.411, 1.002, 18.213], [9.82, 9.681, 23.744], [9.82, 8.21, 22.359], [2.884, 2.491, 14.621], [3.22, 8.389, 15.046], [9.736, 9.153, 18.617], [1.071, 8.525, 24.18], [1.591, 0.555, 16.155], [1.083, 2.246, 15.178], [1.255, 2.78, 18.784], [8.062, 1.845, 22.642], [6.319, 9.678, 23.743], [8.02, 9.49, 20.357], [9.871, 3.664, 18.798], [6.314, 0.436, 22.16], [8.057, 5.721, 24.12], [8.066, 7.096, 22.647], [4.563, 0.469, 24.116], [2.808, 2.957, 22.362], [9.815, 0.435, 22.156], [2.803, 5.684, 22.164], [6.102, 3.917, 18.32], [1.014, 1.544, 20.481], [4.562, 6.678, 20.444], [5.934, 1.328, 18.409], [1.06, 5.718, 24.125], [2.818, 9.678, 23.748], [8.161, 1.562, 20.224], [9.809, 2.963, 22.354], [0.478, 5.864, 14.209], [2.725, 9.182, 18.431], [8.274, 9.516, 16.554], [4.868, 1.947, 13.854], [10.316, 5.34, 16.251], [6.847, 0.886, 15.087], [10.071, 10.252, 16.728], [3.168, 10.182, 13.057], [6.798, 6.427, 18.218], [7.939, 8.576, 13.607], [9.911, 2.276, 11.727], [4.571, 9.578, 20.378], [4.764, -0.094, 16.296], [4.824, 5.528, 16.262], [4.527, 2.794, 19.038], [1.078, 9.465, 20.316], [8.319, 4.062, 16.812], [9.795, 0.906, 15.257], [7.945, 4.362, 20.188], [9.8, 3.372, 14.774], [9.769, 6.598, 18.481], [4.233, 8.558, 13.526], [6.615, 0.169, 16.822], [8.121, 2.57, 15.221], [6.484, 5.227, 16.57], [6.503, 9.315, 18.33]]}, "run_times": ["melt and quench of 2 cells with the learned potential PET-MAD, 64 runs (170 atoms): 2,543 to 5,488 s each on 4 vCPUs (AMD EPYC, Intel Xeon).", "r²SCAN relaxation, 128 runs (170 atoms): 110 to 845 s each on 16 vCPUs (AMD EPYC, Intel Xeon).", "HSE06 single point, 4 runs (170 atoms): 463 to 545 s each on 16 vCPUs (AMD EPYC)."]}